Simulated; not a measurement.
{"formula": "Hf3Zr3FeSn2", "space_group": "P-62m", "property": "electron–phonon coupling and superconductivity", "method": {"name": "An attempt at harmonic phonons and their coupling to the electrons by linear response in r²SCAN, without spin–orbit coupling, and then at the isotropic Eliashberg equations, with an assumed μ* of 0.13, the conventional value (arXiv:cond-mat/9604124), which we take at the phonons' root mean square energy", "program": "dft", "known_error": "In our tests on 39 superconductors it gave 0.3 to 5.5 times the measured transition temperature, and typically 1.3 times, on 20 its λ was typically 1.5 times the value inferred from experiment, and a few metals that hardly superconduct, or don't, got transitions of up to 12 K."}, "notes": ["Spin fluctuations are left out, and if they are strong here they would lower the transition, or remove it.", "The remaining notes are on the crystal's structure and ground state.", "r²SCAN puts the magnetic metals Cr, Fe and Co too low in energy beside many of their compounds, so one that has been made can seem unstable, most of all where that element is among its competing phases.", "r²SCAN can give a metal moments that are too large, or that the real one lacks, and can choose the wrong order."], "caution": "Some of these results are doubtful; see the notes after them.", "structure": {"cell": {"a": 7.891, "c": 3.537}, "sites": [["Hf", "3f", 0.2393, 0, 0], ["Zr", "3g", 0.6069, 0, 0.5], ["Fe", "1b", 0, 0, 0.5], ["Sn", "2c", "1/3", "2/3", 0]], "relaxed_in": "r²SCAN", "starting_structure": "a calculated one from the Open Quantum Materials Database"}, "values": {"electron_phonon_coupling_lambda": null, "superconducting_temperature_K": null}, "ground_state": {"method": "r²SCAN", "program": "dft", "energy_above_hull_meV_per_atom": 25, "magnetic_order": "antiferromagnetic"}, "notes_on_the_results": {"notes": ["No value is given. The ground state has moments, which a run in PBEsol didn't keep, and this calculation is of the crystal without them.", "The run's numbers follow all the same. They may be far off.", "The DFT code relaxed the crystal again in r²SCAN, where its volume is 0.7% smaller and its cell's proportions change by 4%. Linear response gave its harmonic phonons and their coupling to the electrons, on a mesh that stands for a supercell 14 Å wide. The electrons' smearing of 0.4 eV, with which the phonons were calculated, can hide a weak charge-density wave. For the sums over the Fermi surface, the phonons and their coupling were interpolated onto a much denser mesh.", "Coupling: λ = 0.79, with 0.91 states per eV per atom at r²SCAN's Fermi level. The phonons that couple have a logarithmic mean of 11.9 meV and a root mean square of 14.6 meV, so λ⟨ω²⟩ = 168 meV². That product goes inversely as the mass of the atoms that move, so it weighs light atoms most, and compares the strength of scattering only between crystals of like masses. The highest phonon is 28.2 meV.", "Phonons under 10.7 meV give half of λ. By wavevector, the 39% of the zone that couples most strongly gives half. The three lowest of the 27 branches give 34%. By the atoms that move, Hf gives 0.33, Zr gives 0.20, Fe gives 0.11 and Sn gives 0.15.", "Transition: the isotropic Eliashberg equations give 4.7 K with an assumed repulsion of μ* = 0.13 at the phonons' root mean square energy, 6.0 K with 0.10 and 3.5 K with 0.16. McMillan's formula gives 5.0 K, and Allen and Dynes's 5.2 K.", "The anisotropic equations, which let the gap vary over the Fermi surface as it can in a clean crystal, and follow the density of states away from the Fermi level, give 5.0 K. At a quarter of that temperature, the middle 90% of the states at the Fermi level have gaps of 0.55 to 0.88 meV, a spread of 42% of their mean.", "The coupling makes the electrons 1 + λ = 1.79 times as heavy, and with that their heat capacity over the temperature is γ = 34.49 mJ/(mol K²) per formula unit. The bands alone give a plasma energy of E = 3.5 eV and a Fermi speed of v = 0.33 × 10⁶ m/s, in the mean over directions. Without defects, the London penetration depth is then ħc√(1 + λ)/E = 75 nm. Mitrović's fit gives a superconducting gap of Δ = 0.737 meV for the isotropic transition, and so a coherence length of ħv/(πΔ(1 + λ)) = 52.5 nm.", "With an eighth of the points on the mesh for the Fermi surface, λ comes out within 1%, and the transition within 0.1 K. The density of states on the mesh for the Fermi surface is 3% below the converged one, so λ is probably about as much too low. The figure that is given for the states at the Fermi level is the converged one, and not the mesh's. The phonons' own mesh wasn't refined.", "The remaining notes are on the crystal's structure and ground state.", "In its magnetic order, a distortion strains the crystal by up to 0.5% and shifts atoms by up to 0.09 Å, which is averaged out in the structure that is given."]}, "run_times": {"this_property": ["r²SCAN single point, 2 runs (9 atoms): 18 s (63 k-points) and 49 s (686 k-points) on 4 vCPUs (Intel Xeon).", "r²SCAN relaxation (9 atoms, 275 k-points, 6 steps): 66 s on 4 vCPUs (Intel Xeon).", "r²SCAN DFPT electron–phonon coupling with its ground state, Boltzmann resistivity and Eliashberg equations (9 atoms, 128 k-points, 16-point q-mesh, 3,456-point fine k- and q-mesh): 12 min on 60 vCPUs (Intel Xeon).", "Together these used 12 vCPU-hours."]}}